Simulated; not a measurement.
{"formula": "Ba6N3Br2Cl", "space_group": "C2/m", "property": "orbital make-up of the electronic states", "method": {"name": "r²SCAN+rVV10, with Löwdin's projections of the states", "program": "our DFT code", "known_error": "In our tests on 61 crystals, our DFT code and VASP agreed within 0.05 eV on a centre and 1 point on a share nine times in ten, but another choice of orbitals often changes a share by 10 to 60% of itself, and typically moves a centre by 0.1 eV, or by 0.3 for an early metal's d and 0.7 for a metal's p."}, "notes": ["Our DFT code projects the states on free atoms' orbitals, made orthogonal by Löwdin's method, and our own script averages over energy, so counts and shares are approximate.", "A shell's centre is the mean energy of the middle 80% of its filled states, over all its element's atoms, and its marks are the means around their 10% and 90% points. Its count includes its share of the bonds, so a formally empty shell has one too.", "What a shell has below the lowest energy that is counted, as in the 2s bands of N, O and F, is left out, so its count can be short.", "Energies are from the valence-band top, and states are counted down to −12 eV, or −17 for Ba 5p. A shell may have gaps between its marks, so its centre is a mean and needn't be a level. Weight in a distant band can pull a mark far out, and the centre too.", "The shares of the highest filled and the lowest empty state are means over any states that are degenerate with them. Those within 0.3 eV can differ, since a flatter band nearby can outweigh that state.", "The rest of the states lies in shells that aren't named, such as most elements' outer s, or in no orbital, as between the atoms. Most metals' empty p shells aren't projected on, so their neighbours' counts and shares take in part of that weight.", "The empty d shell of Ba is projected on for the shares, and not for the counts.", "The d shell of Ba is wide enough to take in part of the neighbours' states, so its weight in the filled states can be too high.", "These states are calculated without spin–orbit coupling, which would split Ba 5p and Br 4p.", "The remaining notes are on the crystal's structure and ground state.", "The gap in r²SCAN+rVV10 is typically 20 to 30% too narrow, by our tests."], "structure": {"cell": {"a": 19.56, "b": 4.099, "c": 9.105, "beta": 111.48}, "sites": [["Ba", "4i", 0.1515, 0, 0.1199], ["Ba", "4i", 0.1797, 0, 0.5484], ["Ba", "4i", 0.4866, 0, 0.7806], ["N", "2a", 0, 0, 0], ["N", "4i", 0.3346, 0, 0.6645], ["Br", "4i", 0.333, 0, 0.1654], ["Cl", "2c", 0, 0, 0.5]], "relaxed_in": "r²SCAN+rVV10", "starting_structure": "a calculated one from the Alexandria database"}, "values": {"filled_shells": {"Ba 5p": {"electrons_per_atom": 6.0, "centre_eV": -12.63, "lower_mark_eV": -13.7, "upper_mark_eV": -11.7}, "N 2p": {"electrons_per_atom": 4.8, "centre_eV": -0.5, "lower_mark_eV": -0.9, "upper_mark_eV": -0.2}, "Br 4p": {"electrons_per_atom": 5.7, "centre_eV": -4.25, "lower_mark_eV": -4.8, "upper_mark_eV": -3.7}, "Cl 3p": {"electrons_per_atom": 5.7, "centre_eV": -4.58, "lower_mark_eV": -4.9, "upper_mark_eV": -4.0}}, "shares_within_0.3_eV_of_the_valence_band_top_percent": {"N 2p": 73, "Ba 5d": 18, "Br 4p": 1, "the rest": 8}, "shares_within_0.3_eV_of_the_conduction_band_bottom_percent": {"Ba 5d": 95, "N 2p": 1, "the rest": 4}, "shares_of_the_highest_filled_state_percent": {"N 2p": 76, "Ba 5d": 12, "Br 4p": 3, "Cl 3p": 1, "the rest": 9}, "shares_of_the_lowest_empty_state_percent": {"Ba 5d": 96, "the rest": 4}}, "ground_state": {"method": "r²SCAN+rVV10", "program": "our DFT code", "energy_above_hull_meV_per_atom": 3, "magnetic_order": "none"}, "notes_on_the_results": {"notes": ["The highest energy at which Ba 5p holds most of the states is −12.12 eV, and the next band begins 1.45 eV above that."]}, "run_times": {"this_property": ["Our DFT code, r²SCAN+rVV10 single point with density of states, 2 runs (12 atoms, 147 k-points, 1,372-point k-mesh for the density of states): 76 s to 2.2 min each on 16 vCPUs (Intel Xeon).", "Of these, the runs added for the analysis of the shells (methods run: r²SCAN+rVV10) used 20 vCPU-minutes.", "Of these, the runs added for the analysis of the band edges (methods run: r²SCAN+rVV10) used 35 vCPU-minutes.", "A calculation may also rest on runs that weren't added for it."]}}